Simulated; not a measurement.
{"formula": "Sr3SnTe4", "space_group": "P4/mmm", "property": "electric field gradients and quadrupole couplings", "method": {"name": "r²SCAN+rVV10", "program": "dft", "known_error": "In our tests on 74 crystals, 83 quadrupole couplings of various elements lay typically 10% from the measured ones, and within 25% four times in five, though small ones can be far off."}, "notes": ["The gradients are for atoms at rest. Vzz is the tensor's principal value of largest size. A coupling is the size of eQVzz/h, for the isotope's tabulated quadrupole moment Q (Stone, IAEA, INDC(NDS)-0833, 2021). A site's number counts its element's sites in the structure's order.", "Spin–orbit coupling is left out, which can move the gradients at and beside Sn and Te. In our tests it moved some heavy elements' by next to nothing, and Bi's in Bi₂Se₃ by over half.", "The remaining notes are on the crystal's structure and ground state.", "Without spin–orbit coupling, a narrow gap in r²SCAN+rVV10 of a compound of Sb, Te, Hg or Tl can be too wide as well as too narrow.", "With spin–orbit coupling a gap in r²SCAN+rVV10 is usually too narrow, so it needn't be nearer the real one than the gap without."], "values": {"sites": {"Sr1": {"Vzz_1e21_V_per_m2": 1.76, "asymmetry": 0.0, "Vzz_axis": "along c (towards a neighbouring Te)", "isotope": "87Sr", "quadrupole_coupling_size_MHz": 13.0, "highest_NQR_line_MHz": 2.17}, "Sr2": {"Vzz_1e21_V_per_m2": 0.36, "asymmetry": 0.0, "Vzz_axis": "along c (towards a neighbouring Te)", "isotope": "87Sr", "quadrupole_coupling_size_MHz": 2.69, "highest_NQR_line_MHz": 0.449}, "Sn": {"Vzz_1e21_V_per_m2": 1.58, "asymmetry": 0.0}, "Te1": {"Vzz_1e21_V_per_m2": 0.98, "asymmetry": 0.0}, "Te2": {"Vzz_1e21_V_per_m2": -31.6, "asymmetry": 0.0}, "Te3": {"Vzz_1e21_V_per_m2": 14.1, "asymmetry": 0.0}}}, "structure": {"cell": {"a": 4.657, "c": 13.226}, "sites": [["Sr", "1a", 0, 0, 0], ["Sr", "2h", 0.5, 0.5, 0.2523], ["Sn", "1b", 0, 0, 0.5], ["Te", "1c", 0.5, 0.5, 0], ["Te", "1d", 0.5, 0.5, 0.5], ["Te", "2g", 0, 0, 0.2547]], "relaxed_in": "r²SCAN+rVV10", "starting_structure": "a calculated one, made by putting other elements into a structure from the Materials Project or the Crystallography Open Database and relaxing it with the learned potential PET-OMat"}, "ground_state": {"method": "r²SCAN+rVV10", "program": "dft", "energy_above_hull_meV_per_atom": 24, "magnetic_order": "none"}, "run_times": {"this_property": ["r²SCAN+rVV10 single point with electric field gradients (8 atoms, 128 k-points): 16 s on 4 vCPUs (AMD EPYC)."]}}